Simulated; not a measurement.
{"formula": "Sr4Cr3O9", "space_group": "P1", "property": "effective masses", "method": {"name": "r²SCAN+U without spin–orbit coupling or phonons, as the bare bands' conductivity masses, averaged over each edge's carriers at 300 K", "program": "The DFT code and BoltzTraP2 26.3.1"}, "notes": ["A carrier's mass is the harmonic mean over directions.", "The distance to the next band is the least at one k-point, among the states within 0.1 eV of the edge.", "The moments are held in their order, which a real crystal may have lost at 300 K. Another order, even of nearly the same energy, can halve or double a heavy mass.", "Values are capped at 50 mₑ. A heavier mass is only rough, and the interpolation's noise can make it far too light.", "These masses can depend strongly on the U, and with the same U two codes differed by a quarter in one of our tests. Real carriers in such a crystal may hop as small polarons, which are left out.", "The remaining notes are on the crystal's structure and ground state.", "In our tests on oxides, the gap in r²SCAN with a U missed measured ones by 0.5 eV on average, and was about as often too wide as too narrow.", "r²SCAN+U can choose the wrong magnetic order, or give one to a crystal that really has none.", "With a U, an order of the d orbitals can distort a crystal far more than it really does."], "caution": "Some of these results are doubtful; see the notes after them.", "values": {"electron_mass_mₑ": "over 50", "electron_masses_by_direction_mₑ": {"at 13° from [1−1−1]": "over 50", "at 23° from [101]": "over 50", "at 17° from [11−1]": "over 50"}, "electron_density_of_states_mass_mₑ": 16, "effective_density_of_conduction_states_at_300_K_per_cm3": 1.5e+21, "distance_to_the_next_conduction_band_of_its_spin_eV": 0.05, "hole_mass_mₑ": 23, "hole_masses_by_direction_mₑ": {"at 28° from [1−10]": 16, "at 2° from c": 19, "at 26° from [11−1]": "over 50"}, "hole_density_of_states_mass_mₑ": 7.5, "effective_density_of_valence_states_at_300_K_per_cm3": 5.2e+20, "distance_to_the_next_valence_band_of_its_spin_eV": 0.01}, "structure": {"cell": {"a": 7.762, "b": 9.66, "c": 9.662, "alpha": 60.03, "beta": 89.86, "gamma": 89.9}, "sites": [["Sr", "1a", 0, 0, 0], ["Sr", "1a", 0.0001, 0.2684, 0.3628], ["Sr", "1a", 0.2414, 0.9414, 0.3888], ["Sr", "1a", 0.2444, 0.3038, 0.6676], ["Sr", "1a", 0.2438, 0.6618, 0.0311], ["Sr", "1a", 0.4989, 0.3181, 0.3636], ["Sr", "1a", 0.4989, 0.9528, 0.0456], ["Sr", "1a", 0.5039, 0.6409, 0.6791], ["Sr", "1a", 0.7547, 0.3325, 0.6963], ["Sr", "1a", 0.7555, 0.608, 0.0587], ["Sr", "1a", 0.7572, 0.9673, 0.3374], ["Sr", "1a", 0.9982, 0.637, 0.7289], ["Cr", "1a", 0.1096, 0.9677, 0.6993], ["Cr", "1a", 0.2261, 0.3035, 0.0241], ["Cr", "1a", 0.3363, 0.6376, 0.3621], ["Cr", "1a", 0.4361, 0.9698, 0.6945], ["Cr", "1a", 0.5591, 0.3051, 0.0301], ["Cr", "1a", 0.6616, 0.6368, 0.3637], ["Cr", "1a", 0.7697, 0.9735, 0.6987], ["Cr", "1a", 0.8865, 0.2998, 0.0314], ["Cr", "1a", 0.999, 0.6307, 0.3642], ["O", "1a", 0.0466, 0.1383, 0.1825], ["O", "1a", 0.0519, 0.3114, 0.8694], ["O", "1a", 0.0569, 0.4458, 0.0431], ["O", "1a", 0.1651, 0.6321, 0.5154], ["O", "1a", 0.1695, 0.4865, 0.3555], ["O", "1a", 0.1696, 0.7917, 0.2146], ["O", "1a", 0.269, 0.1192, 0.5244], ["O", "1a", 0.2709, 0.797, 0.7182], ["O", "1a", 0.2721, 0.9921, 0.8471], ["O", "1a", 0.3849, 0.1383, 0.1479], ["O", "1a", 0.3882, 0.3571, 0.859], ["O", "1a", 0.3919, 0.4227, 0.0801], ["O", "1a", 0.4984, 0.4785, 0.5221], ["O", "1a", 0.4985, 0.797, 0.3615], ["O", "1a", 0.5004, 0.6379, 0.2032], ["O", "1a", 0.6053, 0.1377, 0.6532], ["O", "1a", 0.6046, 0.9295, 0.5705], ["O", "1a", 0.6084, 0.8436, 0.8598], ["O", "1a", 0.7238, 0.1527, 0.0066], ["O", "1a", 0.7258, 0.28, 0.2023], ["O", "1a", 0.7277, 0.4755, 0.8809], ["O", "1a", 0.827, 0.6445, 0.5125], ["O", "1a", 0.8293, 0.4787, 0.3714], ["O", "1a", 0.8317, 0.7835, 0.2106], ["O", "1a", 0.9404, 0.9554, 0.5541], ["O", "1a", 0.9436, 0.1294, 0.6867], ["O", "1a", 0.9485, 0.817, 0.8612]], "relaxed_in": "r²SCAN+U (U = 1 eV on Cr)", "starting_structure": "a calculated one from the Materials Project"}, "ground_state": {"method": "r²SCAN+U", "program": "dft", "energy_above_hull_meV_per_atom": 10, "magnetic_order": "antiferromagnetic"}, "notes_on_the_results": {"notes": ["Electrons: 700 mₑ at 13° from [1−1−1], 1800 at 23° from [101] and 4000 at 17° from [11−1], with a harmonic mean of 1300. Their density-of-states mass, with all bands and valleys, is 15.5 mₑ. At the edge's own wavevector, the next band of its spin lies 0.06 eV higher. Among the states within 0.1 eV of the edge, that vertical distance falls to about 0.05 eV.", "Holes: 15.9 mₑ at 28° from [1−10], 19.0 at 2° from c and 60 at 26° from [11−1], with a harmonic mean of 22.7. Their density-of-states mass, with all bands and valleys, is 7.52 mₑ. At the edge's own wavevector, the next band of its spin lies 0.11 eV lower. Among the states within 0.1 eV of the edge, that vertical distance falls to about 0.01 eV.", "The gap of these bands, 1.06 eV, is well under HSE06's, 2.37, but HSE06 can overstate the gaps of such compounds, so either may be the nearer.", "The magnetic cell is twice as large as the crystal's primitive cell. That folds the bands, so the next band can be the same one, brought from another wavevector.", "The remaining notes are on the crystal's structure and ground state.", "The crystal's structure is within 0.1 Å of space group C2.", "The crystal's relaxation began in space group P3 with 48 atoms in the primitive cell, and didn't keep that symmetry."], "on_the_method": {"known_error": "We have no test on magnets or on bands as narrow as its electrons' and holes', whose masses depend strongly on the functional and the U, and whose real carriers often hop as small polarons."}}, "run_times": {"this_property": ["r²SCAN+U single point with band energies, 8 runs (96 atoms, 32 k-points, spin-polarised): from 8.8 min (bands at 31 k-points) to 21 min (bands at 108 k-points) on 16 vCPUs (AMD EPYC), summing to 2.1 h.", "BoltzTraP2, band interpolation and Boltzmann transport (96 atoms, 48 bands, 68 irreducible k-points): 6 s on 4 vCPUs (AMD EPYC).", "Together these used 34 vCPU-hours."]}}